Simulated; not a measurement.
{"formula": "Rb3NdBi2Se6", "space_group": "C2/m", "property": "relaxed structure and formation energy", "method": {"name": "r²SCAN+rVV10", "program": "Our DFT code, and our DFT code for spin–orbit coupling"}, "notes": ["A learned potential took the relaxation's first steps, and DFT finished it. No distortion of lower symmetry was looked for, except any that an order of spins or orbitals brings, so the crystal may be unstable against one.", "The values with spin–orbit coupling rest on a further run, with no atom moved. All the others leave it out. In our tests on four compounds of Pb, formation energies lay 0.12 eV per atom below measured enthalpies on average without the coupling, and 0.03 below with it.", "The hull is built from a list of measured and predicted phases of these elements, in the same method. Most of those were relaxed by a learned potential and then loosely by DFT, which in a few left the potential's cell as it was.", "A label such as Rb1 counts that element's sites, in the structure's order.", "The formation energy is relative to bcc Rb, double hcp Nd, rhombohedral Bi and trigonal Se.", "Our list of phases has no other structure of this formula, so none was compared.", "Nd is calculated as trivalent, with its 4f electrons held in the core, so their moment and levels are left out. Its PAW file is pslibrary's, regenerated with an added f projector that was set by agreement with VASP.", "Without spin–orbit coupling, the gap in r²SCAN+rVV10 of a compound of Pb, Bi or Po can be far wider than the real one, as it is in PbTe and Bi₂Te₃.", "With spin–orbit coupling a gap in r²SCAN+rVV10 is usually too narrow, so it needn't be nearer the real one than the gap without."], "structure": {"cell": {"a": 7.464, "b": 12.932, "c": 8.299, "beta": 107.44}, "sites": [["Rb", "2a", 0, 0, 0], ["Rb", "4g", 0, 0.3328, 0], ["Nd", "2d", 0, 0.5, 0.5], ["Bi", "4h", 0, 0.1666, 0.5], ["Se", "4i", 0.2334, 0, 0.7047], ["Se", "8j", 0.2357, 0.3326, 0.7044]], "relaxed_in": "r²SCAN+rVV10", "before_relaxation": {"source": "a calculated one from the Alexandria database", "space_group": "C2/m", "cell": {"a": 7.565, "b": 13.103, "c": 8.411, "beta": 107.43}, "sites": [["Rb", "2a", 0, 0, 0], ["Rb", "4g", 0, 0.3323, 0], ["Nd", "2d", 0, 0.5, 0.5], ["Bi", "4h", 0, 0.1665, 0.5], ["Se", "4i", 0.2332, 0, 0.702], ["Se", "8j", 0.2343, 0.3329, 0.7017]]}}, "values": {"formation_energy_eV_per_atom": -1.286, "energy_above_hull_meV_per_atom": 0, "band_gap_eV": 2.27, "gap_is_direct": false, "least_direct_gap_eV": 2.31, "density_g_per_cm3": 5.62, "volume_Å3_per_atom": 31.85, "magnetic_order_without_4f_moments": "none", "formation_energy_with_spin_orbit_eV_per_atom": -1.233, "band_gap_with_spin_orbit_eV": 1.69, "least_direct_gap_with_spin_orbit_eV": 1.74, "dimensions_of_bonding": 3, "is_polar": false, "nearest_neighbours_Å": {"Bi–Se": 2.96, "Nd–Se": 2.98, "Rb–Se": 3.4}, "neighbours": {"Rb1": "6 Se (2 at 3.41 and 4 at 3.42 Å) [RbSe₆ octahedron, angles 78 to 102°]", "Rb2": "6 Se (2 at 3.40 and 4 at 3.42 Å) [RbSe₆ octahedron, angles 78 to 102°]", "Nd": "6 Se at 2.98 Å [NdSe₆ octahedron, angles 87 to 93°]", "Bi": "6 Se (4 at 2.96 and 2 at 2.97 Å) [BiSe₆ octahedron, angles 87 to 93°]", "Se1": "2 Bi at 2.96 Å, 1 Nd at 2.98 Å and 3 Rb (1 at 3.41 and 2 at 3.42 Å)", "Se2": "2 Bi at 2.96 and 2.97 Å, 1 Nd at 2.98 Å and 3 Rb (1 at 3.40 and 2 at 3.42 Å)"}, "lowest_mixture_of_other_formulas": [{"formula": "RbBiSe2", "space_group": "R-3m", "share_of_atoms": 0.667, "formation_energy_eV_per_atom": -0.917, "structure_is_by_analogy": true}, {"formula": "RbNdSe2", "space_group": "R-3m", "share_of_atoms": 0.333, "formation_energy_eV_per_atom": -2.024, "structure_is_from": "the Materials Project"}], "energy_above_that_mixture_meV_per_atom": 0}, "notes_on_the_results": {"notes": ["Through its 6 Se, Nd shares edges with 6 Bi. Through its 6 Se, Bi shares edges with 3 Nd and 3 Bi. That count leaves out Rb.", "Formation energies here have false steps from one lanthanide to the next. The energy above the hull mostly cancels these steps. These calculations overstate the lanthanides' contraction. In our r²SCAN tests against measured cells, insulators' volumes were typically 2% too large with Pr or Nd and 1 to 2% too small with Dy to Tm, against 0.5% too large with Y, La or Lu.", "No moments survive from a start with parallel spins.", "The band gap is indirect, from the zone-boundary point k = (0, 1, 0.5) to the zone-boundary point k = (0, 0, 0.5). The least direct gap lies at the zone-boundary point k = (0, 0, 0.5). Here k is in the reciprocal axes of the conventional cell.", "The earlier builds can't add it with PAW files that hold 4f electrons in the core. The two runs' gaps are 1.70 eV with the coupling and 2.28 eV without it, and the gap that is given adds that change to the ground state's own."], "on_the_method": {"known_error": "On compounds with a large volume per atom in our tests, it missed measured formation enthalpies by 0.06 eV per atom and volumes by 1.7% on average. Its competing phases and elements may have used any of our builds. Put on one zero, their energies agreed within 0.13 meV per atom in nine of ten, but about one magnetic run in fifty ended in another state."}}, "run_times": {"relaxation_and_ground_state": ["The learned potential PET-OMat, first guess at the structure, which DFT may not use (12 atoms): 9 s on 4 vCPUs (AMD EPYC).", "Our DFT code, r²SCAN+rVV10 single point (12 atoms, 3×3×3 k-mesh, spin-polarised): 20 s on 4 vCPUs (Intel Xeon).", "Our DFT code, r²SCAN+rVV10 single point (12 atoms, 100 k-points): 9 s on 16 vCPUs (Intel Xeon).", "Our DFT code, r²SCAN+rVV10 relaxation (12 atoms, 3×3×3 k-mesh, 4 steps): 9 s on 16 vCPUs (Intel Xeon).", "Our DFT code, r²SCAN+rVV10 single point with band energies, 3 runs (12 atoms, 3×3×3 k-mesh): from 10 s (bands at 34 k-points) to 16 s (bands at 57 k-points) on 16 vCPUs (Intel Xeon), summing to 39 s.", "Our DFT code, r²SCAN+rVV10 single point with band energies (12 atoms, 3×3×3 k-mesh, bands at 11 k-points): 19 s on 4 vCPUs (Intel Xeon).", "Our DFT code, r²SCAN+rVV10+SOC single point with band energies (12 atoms, 3×3×3 k-mesh, bands at 11 k-points, with a search for the band edges over many further k-points): 4.7 min on 4 vCPUs (Intel Xeon).", "Together these used 37 vCPU-minutes."]}}